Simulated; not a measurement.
{"formula": "HgZnS2", "space_group": "Pmn2_1", "property": "Pockels effect", "method": {"name": "r²SCAN perturbation theory for χ⁽²⁾, the Raman tensors, the Born charges and the vibrations at Γ, in a clamped cell at 0 K and at low optical frequency", "program": "The DFT code, with our own scripts for combining those by Veithen, Gonze and Ghosez's formula", "known_error": "In our tests on three crystals whose gaps in r²SCAN are under 1.5 eV, CdSe's r was 0.9 times the measured one, GaAs's 1.4 times, and CuCl's had the wrong sign."}, "notes": ["r is in Voigt's notation, with x, y and z along a, b and c. Symmetry gives the entries that aren't listed, and all change sign in the inverted crystal.", "Each largest value is over all polarisations of the light and directions of the field. The field's sense, which isn't given, is the one that makes r positive, and its parts' signs follow that.", "A field E changes the refractive index n by −n³rE/2.", "The tests that give the known error had no compound of Hg.", "The values leave out spin–orbit coupling."], "caution": "The crystal's structure or ground state is in some doubt; see the notes after the results.", "structure": {"cell": {"a": 3.957, "b": 7.012, "c": 6.495}, "sites": [["Hg", "2a", 0, 0.1002, 0], ["Zn", "2a", 0, 0.4212, 0.4962], ["S", "2a", 0, 0.1066, 0.6062], ["S", "2a", 0, 0.4409, 0.1331]], "relaxed_in": "r²SCAN", "starting_structure": "a calculated one from the Alexandria database"}, "values": {"largest_r_pm_per_V": 7.63, "largest_n3r_pm_per_V": 132, "largest_n3r_over_the_permittivity_along_the_field_pm_per_V": 9.66, "of_the_largest_r": {"light_polarised": "along c", "field": "along c", "electrons_part_pm_per_V": 3.11, "ions_part_pm_per_V": 4.52, "clamped_permittivity_along_the_field": 13.7, "vibrations_that_give_most": [{"frequency_cm-1": 61, "part_pm_per_V": 2.09, "kinetic_energy": "50% on Zn, 33% on Hg and 18% on S"}, {"frequency_cm-1": 208, "part_pm_per_V": 1.61, "kinetic_energy": "81% on S and 13% on Zn"}, {"frequency_cm-1": 37, "part_pm_per_V": 0.5, "kinetic_energy": "75% on Hg, 13% on Zn and 11% on S"}]}, "r_pm_per_V": {"r33": 7.63, "r51": -4.25, "r13": -4.15, "r23": -2.17, "r42": -1.74}, "electrons_parts_pm_per_V": {"r33": 3.11, "r51": -1.19, "r13": -1.15, "r23": -0.97, "r42": -1.02}, "ions_parts_pm_per_V": {"r33": 4.52, "r51": -3.07, "r13": -3.0, "r23": -1.21, "r42": -0.71}, "refractive_indices_for_light_polarised": {"along a": 2.623, "along b": 2.664, "along c": 2.586}}, "ground_state": {"method": "r²SCAN", "program": "dft", "energy_above_hull_meV_per_atom": 39, "magnetic_order": "none"}, "notes_on_the_results": {"notes": ["The electrons' response keeps r²SCAN's own gap, which is about 0.9 eV on its k-mesh, though a mesh can miss the band edges. The cell is clamped, as above its acoustic resonances, so the part that a piezoelectric strain adds is left out.", "The product n³r is largest for about the same light and field as r.", "The ratio of n³r to the clamped permittivity along the field is largest for about the same light and field as r.", "The remaining notes are on the crystal's structure and ground state.", "Another structure of this formula, one built by analogy in space group P-4m2, lies 5 meV per atom below the crystal.", "Without spin–orbit coupling, a narrow gap in r²SCAN of a compound of Sb, Te, Hg or Tl can be too wide as well as too narrow."]}, "run_times": {"this_property": ["r²SCAN DFPT Raman tensors and χ⁽²⁾ with their ground state (8 atoms, 96 k-points, 462-point k-mesh for the density and further k-points of its own for the field's response): 3.0 min on 16 vCPUs (Intel Xeon).", "r²SCAN DFPT Γ-point phonons, permittivity and Born charges with their ground state (8 atoms, 128 k-points, further k-points of its own for the field's response): 47 s on 16 vCPUs (Intel Xeon).", "Together these used 61 vCPU-minutes."]}}